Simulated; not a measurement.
{"formula": "ZnVF6", "space_group": "P-1", "property": "relaxed structure and formation energy", "method": {"name": "r²SCAN+U (U = 1 eV on V)", "program": "dft", "known_error": "On oxides and halides with a U in our tests, it missed measured formation enthalpies by 0.03 eV per atom and volumes by 1% on average. Its competing phases and elements may have used any of our builds. Put on one zero, their energies agreed within 0.13 meV per atom in nine of ten, but about one magnetic run in fifty ended in another state."}, "notes": ["A learned potential took the relaxation's first steps, and DFT finished it. No distortion of lower symmetry was looked for, except any that an order of spins or orbitals brings, so the crystal may be unstable against one.", "The hull is built from a list of measured and predicted phases of these elements, in the same method. Most of those were relaxed by a learned potential and then loosely by DFT, which in a few left the potential's cell as it was.", "The energies of the metals with a U, and of O₂, F₂ and Cl₂, each have a shift that is fitted to measured formation enthalpies.", "In our tests on fluorides of Cr and Co, the method favoured the metal's higher valence by about 0.2 eV per metal atom, which bears on the energy above the hull.", "A label such as F1 counts that element's sites, in the structure's order.", "The formation energy is relative to hcp Zn, V's fitted energy and F₂'s fitted energy.", "In our tests on five chlorides and bromides, the gap in r²SCAN with a U was up to 1.5 eV too narrow. We have tested no fluoride, whose gap may be several eV too narrow.", "r²SCAN+U can choose the wrong magnetic order, or give one to a crystal that really has none.", "A U can give moments to a compound with one d electron that really has none, as it does the metal SrVO₃, and VO₂, whose ions really pair.", "With a U, an order of the d orbitals can distort a crystal far more than it really does."], "caution": "Some of these results are doubtful; see the notes after them.", "values": {"formation_energy_eV_per_atom": -2.866, "energy_above_hull_meV_per_atom": 0, "band_gap_eV": 1.36, "gap_is_direct": false, "least_direct_gap_eV": 1.38, "density_g_per_cm3": 3.88, "volume_Å3_per_atom": 12.31, "magnetic_order": "ferromagnetic", "kind_of_order_is_decided_in_this_method": false, "net_moment_μB_per_formula_unit": 1.0, "dimensions_of_bonding": 3, "is_polar": false, "nearest_neighbours_Å": {"V–F": 1.84, "Zn–F": 1.99}, "neighbours": {"Zn": "6 F (2 at 1.99 and 4 at 2.03 Å) [ZnF₆ octahedron]", "V": "6 F (4 at 1.84 and 2 at 1.87 Å) [VF₆ octahedron]", "F1": "1 V at 1.87 Å and 1 Zn at 1.99 Å (V–F–Zn 143°)", "F2": "1 V at 1.84 Å and 1 Zn at 2.03 Å (V–F–Zn 145°)", "F3": "1 V at 1.84 Å and 1 Zn at 2.03 Å (V–F–Zn 144°)"}, "shortest_distances_of_other_pairs_Å": {"Zn–V": 3.66}, "lowest_mixture_of_other_formulas": [{"formula": "VF4", "space_group": "P2_1/c", "share_of_atoms": 0.625, "formation_energy_eV_per_atom": -2.985}, {"formula": "ZnF2", "space_group": "P4_2/mnm", "share_of_atoms": 0.375, "formation_energy_eV_per_atom": -2.605, "structure_is_from": "the Materials Project"}], "energy_above_that_mixture_meV_per_atom": -23}, "structure": {"cell": {"a": 5.01, "b": 5.016, "c": 5.332, "alpha": 62.79, "beta": 62.13, "gamma": 60.52}, "sites": [["Zn", "1a", 0, 0, 0], ["V", "1h", 0.5, 0.5, 0.5], ["F", "2i", 0.1365, 0.7385, 0.7426], ["F", "2i", 0.268, 0.6219, 0.2577], ["F", "2i", 0.3834, 0.1448, 0.7347]], "relaxed_in": "r²SCAN+U (U = 1 eV on V)", "before_relaxation": {"source": "a calculated one from the Materials Project", "space_group": "R-3", "cell": {"a": 5.321, "c": 13.609}, "sites": [["Zn", "3a", 0, 0, 0], ["V", "3b", 0, 0, 0.5], ["F", "18f", 0.0164, 0.4201, 0.2468]]}}, "notes_on_the_results": {"notes": ["The lowest orders that were compared lie within 1 meV per magnetic atom of each other, so in this method the crystal would order only below about 10 K, if at all, unless other pairs of spins couple more strongly.", "The crystal's relaxation began in space group R-3 with 8 atoms in the primitive cell, and didn't keep that symmetry.", "Through its 6 F, Zn shares corners with 6 V. Through its 6 F, V shares corners with 6 Zn.", "No other structure of this formula was found to lie lower.", "The magnetic order is undecided, since the lowest states are too close to rank with confidence.", "The gap depends on the order: in r²SCAN+U and on the same k-points, another state, with opposed spins and no net moment, has a gap that is 0.06 eV wider.", "Occupations of the d shells' natural orbitals, out of 1 for each spin, with U = 1 eV on V: V, majority 0.98, 0.30, 0.28, 0.19, 0.18 and minority 0.26 × 2, 0.16 × 2, 0.12.", "The electrons with a U may settle in several states, and this is the lowest that a search found in this cell. The orbitals with a U have less symmetry than the starting structure, and the atoms were free to follow.", "The band gap is indirect, from Γ to the zone-boundary point k = (0.5, 0.5, 0). Both edges of the gap belong to the majority spin. The least direct gap within one spin lies at the zone-boundary point k = (0.5, 0.5, 0). Here k is in the reciprocal axes of the conventional cell."]}, "run_times": {"relaxation_and_ground_state": ["r²SCAN+U single point (8 atoms, 98 k-points, spin-polarised): 10 s on 4 vCPUs (AMD EPYC).", "r²SCAN+U search for the lowest filling of the orbitals, 3 runs (8 atoms, 3×3×3 k-mesh, spin-polarised, light settings): 8 to 88 s each on 4 vCPUs (AMD EPYC), summing to 2.9 min.", "r²SCAN+U single point, 18 runs (8 atoms): from 7 s (5×5×5 k-mesh, light settings) to 26 s (98 k-points, spin-polarised) on 4 vCPUs (AMD EPYC), summing to 4.8 min.", "r²SCAN+U single point, 8 runs (16 atoms, spin-polarised): from 9 s (63 k-points, light settings) to 22 s (224 k-points) on 16 vCPUs (AMD EPYC), summing to 92 s.", "r²SCAN+U relaxation (8 atoms, 98 k-points, spin-polarised, 9 steps): 29 s on 4 vCPUs (AMD EPYC).", "r²SCAN+U relaxation, 4 runs (8 atoms, spin-polarised): from 21 s (448 k-points, 2 steps) to 29 s (5×5×5 k-mesh, 8 steps) on 16 vCPUs (AMD EPYC), summing to 97 s.", "r²SCAN+U single point with band energies, 2 runs (8 atoms, 448 k-points, spin-polarised): 13 s (bands at 51 k-points) and 23 s (bands at 261 k-points) on 16 vCPUs (AMD EPYC).", "Together these used 93 vCPU-minutes."]}}